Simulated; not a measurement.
{"formula": "Rb3FeO3", "space_group": "C2/m", "property": "lattice thermal conductivity", "of": {"temperature_K": 300}, "method": {"name": "the phonons' Boltzmann equation with three-phonon, four-phonon and isotope scattering but none by spins, and wave-like tunnelling between branches, on forces from r²SCAN+U", "program": "The DFT code, phono3py 4.13 and FourPhonon 1.3, with our own scripts for the force constants", "known_error": "In our test of r²SCAN near 300 K on 7 crystals with such strongly damped phonons, it was typically a factor of 1.4 from the measured value, and mostly too low. None of those was a metal or a magnet, or held hydrogen."}, "notes": ["The crystal is taken as perfectly ordered, and any mixing of its elements on one kind of site, as in a solid solution, would usually lower the conductivity, and greatly if their masses differ widely.", "The conductivity is a mean over directions, for the perfect lattice as it is at 0 K, whether or not that survives to this temperature.", "The force constants were fitted to the forces in 100 randomly displaced supercells, with Born charges found by perturbation theory with PBEsol+U, on the crystal as relaxed in that, with a U of 3.5 eV on Fe.", "The forces are those of the antiferromagnetic state that was calculated, at 0 K. Heat that the spins carry is left out, and so is their scattering of phonons. That scattering would lower the lattice's part, above all where the spins are disordered. In our test at 300 K, MnF₂, MnO and MnTe, and NiO and Fe₂O₃ with a U, came out at 0.7 to 1.4 times their measured conductivities, but Cr₂O₃ at 3.4 times.", "The strongest bonds set the cubic forces' share, which says little of a loosely held atom.", "The carriers' medians are weighted by the heat that each mode carries, and that of the free path needn't be the product of the other two. These medians follow whichever modes still carry the heat, so more scattering can raise them.", "Branches are counted from the lowest at each wavevector.", "The phonons' mesh has 630 wavevectors, and a listed mode's share of the heat is that of all its equivalent wavevectors together. The modes nearest Γ also stand for the longer waves that the mesh misses, so their shares, and those of the lowest frequencies, depend on the mesh. The four-phonon rates are sampled at random, so the lifetime and share of a mode that is scattered mostly that way can be far off.", "Tunnelling between branches is in the conductivity, and is left out of the shares of the heat and of the medians.", "An element's sites are numbered in the order in which the structure lists them.", "The heat capacity and the diffusivity too are the vibrations' alone.", "Wavevectors q are in the reciprocal axes of the conventional cell. After ≡ comes the shortest equivalent one.", "The remaining notes are on the crystal's structure and ground state.", "In our tests on oxides, the gap in r²SCAN with a U missed measured ones by 0.5 eV on average, and was about as often too wide as too narrow.", "r²SCAN+U can choose the wrong magnetic order, or give one to a crystal that really has none."], "caution": "Some of these results are doubtful; see the notes after them.", "values": {"conductivity_W_per_m_K": 0.94, "conductivity_by_axis_W_per_m_K": {"a": 1.1, "b": 0.72, "c": 0.92}, "principal_conductivities_W_per_m_K": [0.72, 0.91, 1.2], "isotopically_pure_conductivity_W_per_m_K": 0.94, "conductivity_in_100_nm_grains_W_per_m_K": 0.84, "conductivity_by_axis_within_one_100_nm_grain_W_per_m_K": {"a": 1.0, "b": 0.64, "c": 0.82}, "frequency_below_which_heat_is_carried_in_100_nm_grains_cm-1": {"50%": 42, "90%": 293}, "percent_of_heat_by_the_lowest_three_branches_in_100_nm_grains": 57, "lattice_thermal_diffusivity_mm2_per_s": 0.52, "isochoric_heat_capacity_MJ_per_m3_K": 1.81, "heat_carriers": {"median_free_path_nm": 6.0, "median_speed_km_per_s": 1.9, "median_lifetime_ps": 3.2, "percent_of_heat_capacity_that_carries_half_the_heat": 1.2}, "frequency_below_which_heat_is_carried_cm-1": {"50%": 37, "90%": 277}, "percent_of_heat_by_frequency_cm-1": {"0 to 100": 80, "100 to 200": 8, "200 to 300": 4, "300 to 400": 1, "400 to 500": 2, "500 to 600": 4, "over 600": 2}, "percent_of_heat_by_branch": {"1": 20, "2": 24, "3": 19, "4": 3, "5": 3, "6": 2, "7 to 42": 29}, "modes_that_carry_the_most_heat": [{"branch": 3, "at": "q = (0, 1/5, 0)", "equivalent_wavevectors": 2, "frequency_cm-1": 21, "speed_km_per_s": 3.6, "lifetime_ps": 20, "percent_of_heat": 3.1}, {"branch": 2, "at": "q = (0, 0, 1/9)", "equivalent_wavevectors": 2, "frequency_cm-1": 13, "speed_km_per_s": 2.5, "lifetime_ps": 35, "percent_of_heat": 2.5}, {"branch": 3, "at": "q = (0, 0, 1/9)", "equivalent_wavevectors": 2, "frequency_cm-1": 20, "speed_km_per_s": 3.6, "lifetime_ps": 17, "percent_of_heat": 2.5}, {"branch": 3, "at": "q = (1/7, 0, 0)", "equivalent_wavevectors": 2, "frequency_cm-1": 27, "speed_km_per_s": 4.0, "lifetime_ps": 11, "percent_of_heat": 2.4}, {"branch": 1, "at": "q = (0, 1/5, 1/9)", "equivalent_wavevectors": 4, "frequency_cm-1": 16, "speed_km_per_s": 2.7, "lifetime_ps": 15, "percent_of_heat": 2.2}, {"branch": 2, "at": "q = (0, 1/5, 1/9)", "equivalent_wavevectors": 4, "frequency_cm-1": 16, "speed_km_per_s": 2.0, "lifetime_ps": 22, "percent_of_heat": 1.7}, {"branch": 2, "at": "q = (1/7, 0, 0)", "equivalent_wavevectors": 2, "frequency_cm-1": 16, "speed_km_per_s": 2.4, "lifetime_ps": 22, "percent_of_heat": 1.7}, {"branch": 3, "at": "q = (0, 1/5, 1/9)", "equivalent_wavevectors": 4, "frequency_cm-1": 29, "speed_km_per_s": 3.5, "lifetime_ps": 6.2, "percent_of_heat": 1.6}], "heat_capacity_weighted_anharmonic_linewidth_percent_of_frequency": 6.6, "cubic_forces_at_classical_thermal_displacements_percent_of_harmonic": 22, "four_phonon_percent_of_heat_carrying_phonons_scattering": 16, "tunnelling_percent_of_conductivity": 28}, "structure": {"cell": {"a": 7.442, "b": 11.499, "c": 6.794, "beta": 103.62}, "sites": [["Rb", "4g", 0, 0.1899, 0], ["Rb", "4h", 0, 0.2632, 0.5], ["Rb", "4i", 0.3725, 0, 0.1524], ["Fe", "4i", 0.1643, 0, 0.6449], ["O", "4i", 0.0965, 0, 0.3481], ["O", "8j", 0.2144, 0.3672, 0.2351]], "relaxed_in": "r²SCAN+U (U = 2.5 eV on Fe)", "starting_structure": "a calculated one from the Materials Project"}, "ground_state": {"method": "r²SCAN+U", "program": "dft", "energy_above_hull_meV_per_atom": 0, "magnetic_order": "antiferromagnetic"}, "notes_on_the_results": {"notes": ["The direction of the lowest principal value lies along b.", "The conductivity would be 15% higher without four-phonon scattering, and 1% lower in the relaxation-time approximation.", "Our own correction for the longest sound waves, which phono3py's mesh samples poorly, gives 9% of the conductivity.", "The grains' walls are taken to scatter every phonon. The conductivity in grains includes 0.26 W/(m K) of tunnelling, which was calculated again with the walls' scattering added to the modes' widths. The values by axis within one grain include tunnelling.", "Tunnelling isn't calculated again for the mean values without four-phonon scattering and with one isotope of each element, but is held at 0.26 W/(m K).", "By the fitted force constants, the lowest optical mode at Γ is 44 cm⁻¹, with 99% of its kinetic energy on Rb (59% on Rb3 and 23% on Rb1); and the lowest mode of the waves that double the cell, at the zone-boundary point q = (1, 0, 0) ≡ (0, 1, 0), is 10 cm⁻¹, with 80% of its kinetic energy on Rb (51% on Rb2 and 18% on Rb3) and 18% on O (12% on O2). Under 40 cm⁻¹ the fit can be off by tens of cm⁻¹, and can hide a weak instability. A mode can be low because its atoms are heavy, so these shares needn't show which atom is held most loosely.", "At 300 K its phonons are strongly damped. Heat then also shifts their frequencies, which is left out, and can change the value by a third or more.", "In its harmonic spectrum, by frozen waves, a mode at Γ or on the zone's boundary is too soft, beside the calculation's noise, to be sure of its frequency or that it's real."]}, "run_times": {"this_property": ["Drawing of randomly displaced supercells: 1 s on 4 vCPUs (AMD EPYC).", "r²SCAN+U single point, 104 runs (spin-polarised): from 9 s (42 atoms, 4 k-points) to 50 s (70 atoms, 2×2×2 k-mesh) on 16 vCPUs (AMD EPYC), summing to 32 min.", "PBEsol+U single point, 2 runs (14 atoms, spin-polarised): 23 s (36 k-points) and 65 s (150 k-points) on 4 vCPUs (Intel Xeon 6975P-C).", "PBEsol+U relaxation (14 atoms, 36 k-points, spin-polarised, 5 steps): 24 s on 4 vCPUs (Intel Xeon 6975P-C).", "PBEsol+U single point with band energies, 2 runs (14 atoms, 150 k-points, spin-polarised): 25 s (bands at 5 k-points) and 4.0 min (bands at 64 k-points) on 4 vCPUs (AMD EPYC).", "PBEsol+U DFPT permittivity and Born charges with their ground state (14 atoms, 60 k-points, further k-points of its own for the field's response, spin-polarised): 6 s on one H100 GPU.", "phono3py and FourPhonon, phonon Boltzmann transport with three-phonon scattering and randomly sampled four-phonon processes, after a fit of force constants to given forces (14 atoms, 630 three-phonon q-points): 6.0 min on 16 vCPUs (AMD EPYC).", "Together these used 11 vCPU-hours and 6 s of an H100."]}}